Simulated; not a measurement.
{"material": "P4mm BaTiO₃(100), distorted by relaxation, on Fm-3m Ag(100)", "what": "A dielectric film's permittivity, and the inverse capacitance of its ideal interface, calculated in r²SCAN+rVV10", "check_against_measurements": "The interface capacitance from this method failed its check against measurements, so it is only an ideal, abrupt interface's and shouldn't be taken for a real device's. On six measured capacitors it did worse than guessing, being about 60 m²/F too low for two of amorphous Al₂O₃, for which sapphire stood in, and from 7 too low to 9 too high for the others. The permittivities were far better than guessing, but also missed the bars that were set beforehand: the static one through a few crystals with soft modes, and the electronic one narrowly.", "cell": {"method": "Both lattices are from r²SCAN+rVV10 in VASP, and the electrode is strained to fit the film. This is the pair's smallest fit, whose faces needn't be those that would grow. The learned potential PET-MAD, with D3's dispersion, relaxed 32 placings and chose the endings and how the two lie. r²SCAN+rVV10 in our DFT code then relaxed the stack to 0.01 eV/Å, within any symmetry that it nearly had, and with the electrode's last 3 Å held where that potential left it. The DFT runs have no spin. It wasn't searched for unstable modes, and nothing tests whether the two would react.", "film": {"bulk_lattice_lengths_A": [3.976, 3.976, 4.038], "atoms": 30, "thickness_between_outer_atoms_A": 22.0, "plane_at_the_interface_before_relaxing": "1 Ti and 2 O"}, "electrode": {"bulk_lattice_lengths_A": [4.083, 4.083, 4.083], "atoms": 10, "thickness_between_outer_atoms_A": 8.3, "plane_at_the_interface_before_relaxing": "2 Ag", "strain_in_the_plane": "−1.1% and −2.6%"}, "shortest_distance_across": "2.35 Å, from the electrode's Ag to the film's O"}, "warnings": ["Some of these results are doubtful; see the notes after them."], "with_frozen_ions": {"method": "r²SCAN+rVV10, with electrons and then holes drawn in by a charged sheet over the film. The ions are frozen.", "program": "our DFT code", "no_value": "The gate changed the filling of the film's own levels by more than our limit, which is 2% of the added carriers, with both electrons and holes. That says nothing of a real stack's leakage, since this functional's gaps are too narrow and the levels may belong to the film's cut faces."}, "bulk_crystal": {"method": "The dielectric response of the film's bulk crystal in r²SCAN+rVV10, along the film's normal, at 0 K and in a fixed cell", "program": "our DFT code", "known_error": "Against measurements, the electronic value was 5% too high on average (41 crystals). The static one was a median of 5% off (43), but up to 60% too high where a mode is soft, and over three times too high in rutile.", "why_null": "The crystal has an unstable mode at 0 K, and so no static permittivity.", "pressure_at_this_lattice_GPa": 0.0, "static_permittivity": null, "electronic_permittivity": 5.81}, "structure": {"about": "As relaxed above. The first 30 atoms are the film's.", "cell_in_the_plane_A": [[3.976, 0.0], [0.0, 4.038]], "symbols": "Ba O Ti O O Ba O Ti O O Ba O Ti O O Ba O Ti O O Ba O Ti O O Ba O Ti O O Ag Ag Ag Ag Ag Ag Ag Ag Ag Ag", "positions_A": "0.00 0.04 38.57; 1.99 2.04 38.61; 1.99 2.06 36.74; 1.99 4.06 36.69; 3.98 2.05 36.68; 0.00 0.05 34.67; 1.99 2.03 34.63; 1.99 2.13 32.72; 1.99 4.00 32.66; 0.00 2.02 32.66; 0.00 0.05 30.69; 1.99 2.01 30.63; 1.99 2.13 28.74; 1.99 3.98 28.66; 0.00 2.00 28.66; 0.00 0.04 26.70; 1.99 2.00 26.63; 1.99 2.11 24.75; 1.99 3.97 24.66; 0.00 1.99 24.66; 0.00 0.03 22.70; 1.99 1.99 22.63; 1.99 2.10 20.76; 1.99 3.95 20.65; 0.00 1.97 20.65; 3.98 4.04 18.66; 1.99 1.96 18.62; 1.99 2.08 16.79; 1.99 3.91 16.66; 0.00 1.93 16.65; 1.99 4.03 6.00; 1.99 2.00 8.06; 1.99 4.02 10.15; 1.99 2.01 12.25; 1.99 4.03 14.29; 3.98 2.01 6.00; 0.00 4.02 8.06; 0.00 2.01 10.15; 3.98 4.02 12.23; 3.98 2.00 14.30"}, "notes_on_the_results": {"warnings": ["In the film's middle, bonds have changed by 0.05 Å rms and the spacing by +0.5%. So it is no longer quite the named crystal."]}, "run_times": ["structure search with the learned potential PET-MAD and D3 (40 atoms): 172 s on 16 vCPUs (AMD EPYC).", "r²SCAN+rVV10 relaxation of the stack in our DFT code (40 atoms): 201 s on 16 vCPUs (AMD EPYC).", "r²SCAN+rVV10 gating of the stack in our DFT code, with no result, 2 runs: 200 s each on 16 vCPUs (AMD EPYC).", "r²SCAN+rVV10 dielectric response of the bulk crystal in our DFT code (5 atoms): 34 s on 16 vCPUs (AMD EPYC)."]}